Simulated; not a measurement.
{"formula": "ThHTeI", "space_group": "R3m", "property": "electric field gradients and quadrupole couplings", "method": {"name": "r²SCAN+rVV10", "program": "dft", "known_error": "In our tests on 74 crystals, 83 quadrupole couplings of various elements lay typically 10% from the measured ones, and within 25% four times in five, though small ones can be far off."}, "notes": ["The gradients are for atoms at rest. Vzz is the tensor's principal value of largest size. A coupling is the size of eQVzz/h, for the isotope's tabulated quadrupole moment Q (Stone, IAEA, INDC(NDS)-0833, 2021).", "Spin–orbit coupling is left out, which can move the gradients at and beside Th, Te and I. In our tests it moved some heavy elements' by next to nothing, and Bi's in Bi₂Se₃ by over half.", "We haven't compared a gradient at Th with measurement, so the known error doesn't cover it.", "Our tests had no ²H.", "The remaining notes are on the crystal's structure and ground state.", "The gap in r²SCAN+rVV10 is typically 20 to 30% too narrow, by our tests.", "With spin–orbit coupling a gap in r²SCAN+rVV10 is usually too narrow, so it needn't be nearer the real one than the gap without."], "structure": {"cell": {"a": 4.163, "c": 22.671}, "sites": [["Th", "3a", 0, 0, 0], ["H", "3a", 0, 0, 0.3278], ["Te", "3a", 0, 0, 0.754], ["I", "3a", 0, 0, 0.5684]], "relaxed_in": "r²SCAN+rVV10", "starting_structure": "a calculated one from the Alexandria database"}, "values": {"sites": {"Th": {"Vzz_1e21_V_per_m2": 13.2, "asymmetry": 0.0, "isotope": "229Th", "quadrupole_coupling_size_MHz": 994, "highest_NQR_line_MHz": 298}, "H": {"Vzz_1e21_V_per_m2": -0.41, "asymmetry": 0.0, "isotope": "2H", "quadrupole_coupling_size_MHz": 0.028, "highest_NQR_line_MHz": 0.021}, "Te": {"Vzz_1e21_V_per_m2": 4.16, "asymmetry": 0.0}, "I": {"Vzz_1e21_V_per_m2": 5.85, "asymmetry": 0.0, "Vzz_axis": "along c", "isotope": "127I", "quadrupole_coupling_size_MHz": 97.3, "highest_NQR_line_MHz": 29.2}}}, "ground_state": {"method": "r²SCAN+rVV10", "program": "dft", "energy_above_hull_meV_per_atom": 0, "magnetic_order": "none"}, "notes_on_the_results": {"notes": ["By Löwdin's projections, I's p orbital along the axis of Vzz holds 1.68 electrons, and the two across it 1.73 each on average. These counts move charge from anions to cations, so they compare only between sites with like neighbours, and to about 0.03 electron. In our tests an imbalance of under 0.2 electron followed the gradient poorly."]}, "run_times": {"this_property": ["r²SCAN+rVV10 single point with electric field gradients (4 atoms, 392 k-points): 16 s on 4 vCPUs (Intel Xeon).", "r²SCAN+rVV10 single point (4 atoms, 392 k-points): 19 s on 4 vCPUs (Intel Xeon).", "Together these used 2.3 vCPU-minutes."]}}